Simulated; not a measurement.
{"formula": "TaW4Cr", "space_group": "P4/mmm", "property": "plasma frequency and Fermi velocity", "method": {"name": "r²SCAN", "program": "The DFT code and BoltzTraP2 26.3.1", "known_error": "In our tests on 28 metals, its plasma frequencies missed the measured ones by 13% in the median and were mostly too high, most of all in the magnets Fe and FeSn, at 1.7 and 2.6 times the measured."}, "notes": ["BoltzTraP2 interpolated the bands from 9300 irreducible k-points. The sums over the Fermi surface are at 300 K, without spin–orbit coupling. The plasma frequency is Drude's, unscreened. All electrons are taken to have one mean free path λ, which isn't calculated. Correlations that make electrons heavier are left out.", "The remaining notes are on the crystal's structure and ground state.", "r²SCAN puts the magnetic metals Cr, Fe and Co too low in energy beside many of their compounds, so one that has been made can seem unstable, most of all where that element is among its competing phases."], "values": {"plasma_frequency_eV": 6.37, "rms_fermi_velocity_1e5_m_per_s": 7.69, "resistivity_times_mean_free_path_1e-16_ohm_m2": 9.8, "lowest_plasma_frequency_eV": 5.94, "highest_plasma_frequency_eV": 6.58, "resistivity_times_mean_free_path_along_best_axis_1e-16_ohm_m2": 9.27, "resistivity_times_mean_free_path_along_worst_axis_1e-16_ohm_m2": 11.1}, "structure": {"cell": {"a": 3.139, "c": 9.442}, "sites": [["Ta", "1a", 0, 0, 0], ["W", "2g", 0, 0, 0.3428], ["W", "2h", 0.5, 0.5, 0.1762], ["Cr", "1d", 0.5, 0.5, 0.5]], "relaxed_in": "r²SCAN", "starting_structure": "a calculated one from the Alexandria database"}, "ground_state": {"method": "r²SCAN", "program": "dft", "energy_above_hull_meV_per_atom": 100, "magnetic_order": "none"}, "notes_on_the_results": {"notes": ["The plasma frequency is 6.58 eV in the ab plane and 5.94 along c, with a root mean square of 6.37. On their own k-mesh, these sums have 0.41 states per eV and atom at the Fermi level.", "The resistivity times λ is 9.27 × 10⁻¹⁶ Ω m² in the ab plane and 11.1 along c, with a harmonic mean of 9.80."]}, "run_times": {"this_property": ["r²SCAN single point with band energies, 7 runs (6 atoms, 486 k-points): from 10 s (bands at 90 k-points) to 21 s (bands at 320 k-points) on 4 vCPUs (AMD EPYC), summing to 1.9 min.", "r²SCAN single point with band energies, 9 runs (6 atoms, 486 k-points): from 9 s (bands at 528 k-points) to 30 s (bands at 1,860 k-points) on 16 vCPUs, summing to 2.5 min.", "BoltzTraP2, band interpolation and Boltzmann transport, 4 runs (6 atoms, 6 bands): from 8 s (216 irreducible k-points) to 21 s (1,320 irreducible k-points) on 4 vCPUs (AMD EPYC), summing to 47 s.", "BoltzTraP2, band interpolation and Boltzmann transport, 2 runs (6 atoms, 6 bands): 61 s (3,495 irreducible k-points) and 6.7 min (9,300 irreducible k-points) on 32 vCPUs.", "Together these used 5.0 vCPU-hours."]}}